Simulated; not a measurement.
{"formula": "SrNbSbO6", "space_group": "P-31c", "property": "band gap", "method": {"name": "HSE06, without phonons or spin–orbit coupling, but for the values that name the coupling", "program": "dft"}, "notes": ["The change that spin–orbit coupling makes to the gap is from HSE06 made self-consistent with it."], "values": {"band_gap_eV": 4.42, "gap_type": "indirect", "valence_top_at": "M", "conduction_bottom_at": "Γ", "least_direct_gap_eV": 4.53, "least_direct_gap_at": "Γ", "band_gap_with_spin_orbit_eV": 4.43, "least_direct_gap_with_spin_orbit_eV": 4.51}, "structure": {"cell": {"a": 5.332, "c": 10.628}, "sites": [["Sr", "2b", 0, 0, 0], ["Nb", "2c", "1/3", "2/3", 0.25], ["Sb", "2d", "2/3", "1/3", 0.25], ["O", "12i", 0.0014, 0.3825, 0.6467]], "relaxed_in": "r²SCAN", "starting_structure": "a calculated one from the Alexandria database"}, "ground_state": {"method": "r²SCAN", "program": "dft", "energy_above_hull_meV_per_atom": 58, "band_gap_eV": 3.35, "band_gap_with_spin_orbit_eV": 3.35, "magnetic_order": "none"}, "notes_on_the_results": {"on_the_method": {"known_error": "In our tests on 35 oxides of early transition metals to which it gave over 4 eV, HSE06's gap was always wider than the measured one, mostly an edge of absorption, by 1.0 eV on average."}}, "run_times": {"this_property": ["HSE06 single point (18 atoms, 32 k-points): 20 s on 16 vCPUs (AMD EPYC).", "HSE06+SOC single point (18 atoms, 32 k-points): 2.0 min on 16 vCPUs (AMD EPYC).", "Together these used 38 vCPU-minutes."]}}